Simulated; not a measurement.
{"formula": "Rb6InP3S14", "space_group": "C2/c", "property": "point defect", "of": {"defect": "Se on S's site", "site": ["S", "8f", 0.0428, 0.4803, 0.1288]}, "method": {"name": "r²SCAN+rVV10 supercell at one k-point, searched from several starting structures in PBEsol, corrected for its size, and set against HSE06's band edges", "program": "VASP 6.6.1, with our DFT code for the band edges and the permittivity, and pydefect 0.10.1 for the correction"}, "notes": ["An electron that might trap itself beside it wasn't sought. Only the nearest neighbours are listed, so longer bonds may be left out.", "The remaining notes are on the crystal's structure and ground state.", "The gap in r²SCAN+rVV10 is typically 20 to 30% too narrow, by our tests."], "caution": "Some of these results are doubtful; see the notes after them.", "values": {"stable_charges": null, "transition_levels": null, "formation_energy_with_fermi_level_at_valence_band_top_eV": null, "formation_energy_with_fermi_level_in_mid_gap_eV": null}, "structure": {"cell": {"a": 19.552, "b": 10.961, "c": 12.952, "beta": 107.24}, "sites": [["Rb", "8f", 0.0932, 0.118, 0.0877], ["Rb", "8f", 0.1171, 0.3183, 0.4891], ["Rb", "8f", 0.215, 0.1143, 0.852], ["In", "4e", 0, 0.632, 0.25], ["P", "4e", 0, 0.943, 0.25], ["P", "8f", 0.1938, 0.4678, 0.8294], ["S", "8f", 0.0435, 0.1756, 0.66], ["S", "8f", 0.0428, 0.4803, 0.1288], ["S", "8f", 0.075, 0.0473, 0.3519], ["S", "8f", 0.1257, 0.3921, 0.239], ["S", "8f", 0.1302, 0.3747, 0.9052], ["S", "8f", 0.2325, 0.3621, 0.7343], ["S", "8f", 0.233, 0.0707, 0.5667]], "relaxed_in": "r²SCAN+rVV10", "starting_structure": "a measured one from the Crystallography Open Database"}, "ground_state": {"method": "r²SCAN+rVV10", "program": "our DFT code", "energy_above_hull_meV_per_atom": 0, "magnetic_order": "none"}, "notes_on_the_results": {"notes": ["Charges from +2 to −4 were calculated, in a supercell of 48 atoms whose images lie 11.0 Å apart. There, at one mean-value k-point, away from Γ, VASP relaxed 25 defect structures with PBEsol, and then, with r²SCAN+rVV10, the best at each charge that the defect held. A relaxation stops, often at its first step in the second functional, once it is predicted to gain under 4 meV more in the first or 8 meV in the second, and that gain is counted. One that runs out of steps may have up to 50 meV left. The size correction (after Kumagai and Oba) uses a static permittivity of 6.1 to 8.3 by axis. Of three sites it is on the one that is lowest at a charge of 0, by 0.18 and 0.25 eV in PBEsol. Its other charges were started only there, and on another site its levels may differ. Of the seven sites that S has, only three were calculated.", "The band edges are HSE06's, by our DFT code, 3.1 eV apart. Aligned by the mean electrostatic potential, HSE06's valence-band top lies 0.42 eV below r²SCAN+rVV10's, and its conduction-band bottom 0.24 eV above r²SCAN+rVV10's, whose gap is 2.40 eV with the supercell's settings. Unless it is said below, a deep level stays put while those edges move, so its depth changes by that edge's shift.", "The defect's levels aren't settled, since at a charge of −4 the whole cell rearranged. Started from the same rearrangement, the perfect supercell gains nothing that matters in PBEsol, so the rearrangement is the defect's own, and reaches too far for this cell.", "The study goes on without counting those runs of the defect, so none of the numbers below is settled. As the Fermi level rises through the gap, the defect's charge goes from +1 to 0, then −2. (+1/0) lies 0.40 eV above the valence-band top and 2.66 eV below the conduction-band bottom: its hole traps itself on a bonded pair of S that were 2.05 Å apart. That comes from the closed shell's own orbital, counted from the band edge, which avoids the self-interaction that spreads such a carrier. This level moves with that edge, so HSE06's shift is no part of its depth. This study doesn't try the perfect crystal, which may trap a hole as deeply by itself. (0/−2) lies 2.11 eV above the valence-band top and 0.95 eV below the conduction-band bottom. It takes more than one electron at once (negative U), and there the charge −1 lies 0.52 eV higher.", "At a charge of 0, it has 1 S at 2.21 Å and 1 In at 2.70 Å, where S had 1 S at 2.06 Å and 1 In at 2.59 Å. At a charge of −2, it has 1 S at 2.32 Å and 1 In at 2.72 Å, where S had 1 S at 2.06 Å and 1 In at 2.59 Å (of which 1 S is now 2.85 Å away), and lies 0.6 Å off the site. At a charge of +1 the defect has the trapped hole. It is shared by two S that were already bonded, and hold 40% and 26% of its orbital. Their bond shortens from 2.05 to 1.98 Å. The first S's bond to In, of 2.60 Å, lengthens by 0.15 Å, and its 2 bonds to Rb, of 3.44 to 3.55 Å, change by between −0.05 and +0.32 Å.", "Formation energy, not settled: −0.11 eV with the Fermi level in mid-gap (−0.50 eV at the valence-band top and −2.01 eV at the conduction-band bottom), under the conditions of growth that favour the defect most, with chemical potentials, counted from the elements at 0 K, of 0.00 eV for Se and −0.23 eV for S, in equilibrium with elemental Se, solid Rb₂InP₂S₇ (structure by analogy), solid RbInSe₂ from the Materials Project and solid Rb₄P₂S₆ from the Materials Project. Where the energy is below zero, the defect would form until it had moved the Fermi level.", "At a charge of +1 the defect can capture an electron from the conduction-band bottom, which frees 2.66 eV. Its luminescence isn't settled, since its levels aren't, so these numbers are only for information. The atoms then move, by 4.1 amu^½ Å in mass-weighted distance, and give 0.59 eV to phonons, so the emission peaks at 2.07 eV. Of that relaxation, 0.20 eV is the correction for the cell's size, mostly for the ions' polarisation beyond it. The motion and its forces are only those within the cell. By the forces that set off that motion, the phonons' mean energy is 33 meV, and so the Huang–Rhys factor is 18. That makes the band 0.33 eV wide at half its height in the cold, and 0.44 eV at 300 K. The two states' parabolas cross 1.8 eV up, which is the classical barrier to capture without light. Any error in HSE06's gap passes into these energies.", "At a charge of −2 and −4 at least one starting structure didn't settle, or rearranged the whole cell, and is left out.", "These further numbers aren't settled. Another state at a charge of −4 isn't counted, since the whole cell rearranged. If it is counted, then by r²SCAN+rVV10's own states, at +2, +1, 0, −1, −2, −3 and −4, without the trapped one, (−2/−4) lies 0.27 eV below the conduction-band bottom."], "on_the_method": {"known_error": "This sort of defect wasn't checked systematically, but donors' levels deeper than 0.1 eV were 0.4 eV from measured ones on average, and anion vacancies' 0.6 eV; formation energies were 0.5 eV off for Schottky and Frenkel pairs, nearly all in halides, and a like calculation of neutral oxygen vacancies was 0.8 eV off."}}, "run_times": {"this_property": ["Our DFT code, r²SCAN single point, 2 runs (48 atoms): 12 s (15 k-points) and 24 s (30 k-points) on 16 vCPUs (AMD EPYC).", "Our DFT code, r²SCAN single point with band energies, 4 runs (48 atoms): from 16 s (15 k-points, bands at 6 k-points) to 37 s (18 k-points, bands at 4 k-points) on 16 vCPUs, summing to 1.8 min.", "Our DFT code, HSE06 single point with band energies (48 atoms, 4 k-points, bands at 1 k-point): 5.2 min on 32 vCPUs (Intel Xeon).", "Our DFT code, r²SCAN DFPT Γ-point phonons, permittivity and Born charges with their ground state (48 atoms, 15 k-points, further k-points of its own for the field's response): 9.5 min on 16 vCPUs (Intel Xeon).", "pydefect, finite-size charge corrections, 43 runs: 2 to 6 s each on 4 vCPUs (AMD EPYC), summing to 2.1 min.", "Its runs, timed or not, include those on the perfect crystal, and any on an element, but not those behind its hull of competing phases."]}}